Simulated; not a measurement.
{"material": "amorphous As₄₁Ge₂₈Se₃₁", "nominal_atomic_percent": {"As": 41.0, "Ge": 28.0, "Se": 31.0}, "how_its_cells_were_made": "A learned potential (a NEP) cooled 6 melts of about 100 atoms (starting temperature 1200 K) at 0.7 K/ps, under 0.3 GPa, and another, PET-MAD, annealed them. VASP, in r²SCAN+rVV10 without spin, then relaxed each glass's atoms and volume at 0 K. The melts were cooled under a load, which was chosen to bring six trial glasses near their measured densities. So fast a quench leaves more disorder than a real glass has, and the composition may really crystallise or unmix.", "cell": "Number 6 of 6. One cell's values scatter about the glass's.", "atoms_in_the_cell": {"As": 42, "Ge": 29, "Se": 32}, "structure": {"method": "A learned potential's quench, last relaxed in r²SCAN+rVV10 by our DFT code.", "cubic_cell_side_angstrom": 14.009, "positions_angstrom": {"As": [[6.99, 7.58, 0.89], [4.07, 13.6, 7.92], [2.4, 12.92, 6.18], [8.99, 1.72, 3.78], [0.29, 7.97, 7.51], [12.34, 3.61, 4.53], [0.78, 7.95, 13.69], [4.99, 8.78, 1.93], [5.23, 1.43, 6.78], [5.89, 10.71, 3.12], [5.31, 0.43, 4.52], [8.62, 8.36, 10.01], [11.44, 7.23, 1.31], [7.32, 3.38, 4.69], [5.76, 2.34, 3.01], [8.84, 10.25, 8.35], [1.88, 0.85, 4.7], [9.7, 2.79, 11.21], [0.3, 9.25, 9.61], [2.28, 10.28, 2.49], [2.79, 8.3, 4.85], [9.8, 1.62, 13.37], [2.67, 7.37, 7.21], [0.12, 4.82, 13.61], [4.84, 7.18, 3.8], [1.85, 11.14, 9.4], [8.86, 1.11, 9.61], [3.9, 12.14, 2.46], [10.86, 7.35, 9.87], [7.67, 13.62, 4.26], [13.36, 2.54, 13.24], [8.57, 9.44, 0.46], [12.66, 2.32, 8.55], [6.85, 11.2, 0.79], [11.62, 10.1, 12.37], [8.33, 12.03, 11.41], [12.39, 7.84, 13.12], [4.11, 13.82, 12.66], [8.5, 3.37, 0.67], [10.96, 11.46, 8.59], [0.52, 12.1, 7.58], [6.05, 3.33, 0.11]], "Ge": [[12.97, 5.25, 1.71], [0.39, 5.11, 3.83], [10.21, 13.14, 10.23], [11.9, 9.62, 9.98], [13.43, 1.37, 4.4], [10.08, 1.0, 5.87], [11.27, 9.84, 3.7], [3.77, 3.87, 3.23], [5.93, 1.43, 12.61], [3.19, 1.4, 9.35], [7.02, 11.89, 9.11], [8.79, 6.97, 5.01], [6.73, 9.61, 6.46], [12.38, 5.48, 11.9], [1.46, 10.29, 0.15], [3.37, 9.27, 8.63], [12.11, 2.32, 11.0], [1.6, 1.99, 12.52], [3.08, 2.47, 6.19], [9.17, 9.7, 12.07], [4.77, 2.66, 10.83], [1.26, 7.71, 11.28], [10.96, 5.84, 7.78], [10.28, 2.27, 7.97], [13.17, 12.49, 1.88], [0.28, 10.04, 6.03], [4.57, 11.95, 0.11], [7.99, 0.08, 12.85], [6.65, 5.06, 12.44]], "Se": [[3.98, 5.86, 1.97], [9.11, 4.36, 7.97], [5.85, 7.29, 12.79], [0.53, 11.5, 3.57], [8.02, 5.32, 3.4], [0.23, 5.84, 10.33], [3.49, 7.75, 10.54], [11.82, 10.28, 5.93], [1.58, 3.21, 2.62], [7.22, 7.18, 6.75], [1.44, 0.5, 10.67], [8.47, 13.31, 6.52], [7.83, 13.32, 1.11], [2.14, 3.2, 8.23], [12.93, 8.41, 2.74], [12.08, 13.76, 5.58], [2.69, 0.79, 0.3], [3.04, 3.85, 12.03], [3.75, 4.63, 5.45], [10.92, 11.68, 2.2], [4.32, 10.06, 5.48], [3.45, 10.29, 12.86], [5.77, 9.6, 8.9], [13.09, 0.82, 2.04], [12.99, 4.54, 7.71], [11.36, 3.6, 2.3], [8.94, 5.26, 13.24], [8.95, 9.01, 3.73], [12.16, 13.86, 11.33], [0.03, 12.1, 13.69], [6.12, 4.53, 10.15], [11.07, 6.65, 5.56]]}}, "density": {"method": "The volume that VASP's r²SCAN+rVV10 gave after the learned potential's quench.", "known_error": "It was about 4% under the measured density in 32 chalcogenide glasses and films.", "g_per_cm3": 4.7}, "thermal_conductivity": {"method": "Calculated by the harmonic theory of Allen and Feldman, in r²SCAN+rVV10 without spin, by our plane-wave PAW DFT code. That relaxed the cell's atoms again at its volume, to 0.003 eV/Å, and found its force constants by perturbation theory, at 300 eV and Γ. They were interpolated to 4×4×4 wavevectors. The long-ranged forces of the Born charges are left out in this cell, where the filled and empty levels at that k-point, which may be a defect's, lie within 0.5 eV, and the levels there are smeared by 0.05 eV. A mode's diffusivity sums its couplings to the others by the heat flux, and we gave that sum's delta function a Gaussian's standard deviation of 0.44 meV, which is four spacings of the lower half of the modes. The modes have Bose–Einstein statistics, and the structure is frozen at every temperature. Anharmonicity, the long free paths of sound waves, any electrons' heat and a film's interfaces are left out.", "known_error": "It usually reads low, and it failed its check on changes. For about 35 chalcogenide glasses and films at room temperature, it gave a median of about 0.75 of the measured value, and 0.6 to 1.15 for eight in ten. Most bulk selenides read about 0.7, as did Ge₂Sb₂Te₅, the best-measured film, while one laboratory's films and two Te-rich glasses mostly read high. It followed the changes among bulk Ge–Ga–Se glasses, but among like tellurides it did worse than assuming none. Other temperatures are unchecked, and many such glasses soften or crystallise below 600 K.", "at_300_k_w_per_m_k": 0.193, "along_x_y_and_z_at_300_k_w_per_m_k": [0.184, 0.204, 0.193], "by_temperature_w_per_m_k": {"100 K": 0.172, "150 K": 0.184, "200 K": 0.189, "250 K": 0.192, "300 K": 0.193, "400 K": 0.195, "500 K": 0.196, "600 K": 0.196}}, "run_times": ["r²SCAN+rVV10 relaxation, perturbation theory and Allen–Feldman sums in our DFT code (103 atoms): 973 s on 16 vCPUs (AMD EPYC)."]}